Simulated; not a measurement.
{"formula": "Sr2Rh3AgSb4", "space_group": "P-4m2", "property": "orbital make-up of the electronic states", "method": {"name": "r²SCAN, with Löwdin's projections of the states", "program": "our DFT code", "known_error": "In our tests on 61 crystals, our DFT code and VASP agreed within 0.05 eV on a centre and 1 point on a share nine times in ten, but another choice of orbitals often changes a share by 10 to 60% of itself, and typically moves a centre by 0.1 eV, or by 0.3 for an early metal's d and 0.7 for a metal's p."}, "notes": ["Our DFT code projects the states on free atoms' orbitals, made orthogonal by Löwdin's method, and our own script averages over energy, so counts and shares are approximate.", "A shell's centre is the mean energy of the middle 80% of its filled states, over all its element's atoms, and its marks are the means around their 10% and 90% points. Its count includes its share of the bonds, so a formally empty shell has one too.", "Energies are from the Fermi level, and states are counted down to −12 eV, or −17 for Sb 5s and Sb 5p. A shell may have gaps between its marks, so its centre is a mean and needn't be a level. Weight in a distant band can pull a mark far out, and the centre too.", "Densities of states are of both spins, and are converged to about 5%, except beside narrow peaks and in dips. Those at the Fermi level are averaged over about 0.1 eV, so beside a steep edge they take in its tail.", "The rest of the states lies in shells that aren't named, such as most elements' outer s, or in no orbital, as between the atoms. Most metals' empty p shells aren't projected on, so their neighbours' counts and shares take in part of that weight.", "The empty d shell of Sr is projected on for the shares, and not for the counts.", "The d shell of Sr is wide enough to take in part of the neighbours' states, so its weight at the Fermi level can be too high.", "These states are calculated without spin–orbit coupling, which would split Sb 5p."], "values": {"filled_shells": {"Rh 4d": {"electrons_per_atom": 8.6, "centre_eV": -2.39, "lower_mark_eV": -4.4, "upper_mark_eV": -0.8}, "Ag 4d": {"electrons_per_atom": 9.8, "centre_eV": -5.41, "lower_mark_eV": -5.8, "upper_mark_eV": -3.9}, "Sb 5s": {"electrons_per_atom": 1.6, "centre_eV": -9.92, "lower_mark_eV": -11.1, "upper_mark_eV": -5.3}, "Sb 5p": {"electrons_per_atom": 3.7, "centre_eV": -3.4, "lower_mark_eV": -5.7, "upper_mark_eV": -0.7}}, "states_at_the_fermi_level_per_eV_per_atom": 0.5, "mean_states_per_eV_per_atom_in_ranges_from_the_fermi_level": {"−1.5 to 0 eV": 0.7, "−0.3 to 0 eV": 0.56, "0 to 0.3 eV": 0.51, "0 to 1.5 eV": 0.36}, "shares_at_the_fermi_level_percent": {"Rh 4d": 39, "Sb 5p": 34, "Sr 4d": 14, "Sb 5s": 4, "Ag 4d": 2, "the rest": 7}, "states_at_the_fermi_level_per_eV_per_atom_of_its_element": {"Sr 4d": 0.36, "Rh 4d": 0.65, "Ag 4d": 0.092, "Sb 5s": 0.047, "Sb 5p": 0.42}}, "structure": {"cell": {"a": 4.661, "c": 10.552}, "sites": [["Sr", "2g", 0, 0.5, 0.2499], ["Rh", "1a", 0, 0, 0], ["Rh", "2g", 0, 0.5, 0.6153], ["Ag", "1b", 0.5, 0.5, 0], ["Sb", "1c", 0.5, 0.5, 0.5], ["Sb", "1d", 0, 0, 0.5], ["Sb", "2g", 0, 0.5, 0.8637]], "relaxed_in": "r²SCAN", "starting_structure": "a calculated one from the Alexandria database"}, "ground_state": {"method": "r²SCAN", "program": "our DFT code", "energy_above_hull_meV_per_atom": 68, "magnetic_order": "none"}, "notes_on_the_results": {"notes": ["Within 1.5 eV of the Fermi level the density of states, per eV and atom and averaged over about 0.1 eV, is highest (0.82) at −1.30 eV. Within 1.5 eV of the Fermi level it is lowest (0.25) at +1.10 eV."]}, "run_times": {"this_property": ["Our DFT code, r²SCAN single point with density of states, 2 runs (10 atoms, 256 k-points, 1,372-point k-mesh for the density of states): 32 to 48 s each on 16 vCPUs (AMD EPYC).", "Of these, the runs added for the analysis of the shells (methods run: r²SCAN) used 13 vCPU-minutes.", "Of these, the runs added for the analysis of the Fermi level (methods run: r²SCAN) used 8.5 vCPU-minutes.", "A calculation may also rest on runs that weren't added for it."]}}